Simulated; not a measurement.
{"material": "amorphous C₈₀H₂₀ at 2.340 g/cm³", "nominal_atomic_percent": {"C": 80.0, "H": 20.0}, "how_its_cells_were_made": "Learned potentials (NEPs) cooled 6 melts of about 116 atoms (starting temperature 4000 K) at 35 to 560 K/ps, at the stated density. Of several coolings of each, the amorphous one of lowest energy was annealed by the learned potential PET-MAD. The amorphous ones were 5 from NEP89. VASP, in r²SCAN+rVV10 without spin, then relaxed each glass's atoms at 0 K. Springs hindered gas molecules from forming while it was hot. The density is an input. So fast a quench leaves far more dangling bonds than a real film has, and the composition may really crystallise or unmix.", "remarks": ["Some of these results are doubtful; see the notes after them."], "cell": "Number 2 of 5. One cell's values scatter about the glass's.", "atoms_in_the_cell": {"C": 91, "H": 22}, "structure": {"method": "A learned potential's quench, last relaxed in r²SCAN+rVV10 by our DFT code.", "cubic_cell_side_angstrom": 9.25, "positions_angstrom": {"C": [[1.23, 6.22, 8.15], [6.03, 0.67, 8.92], [8.55, 2.53, 2.52], [1.99, 0.75, 6.83], [4.25, 1.0, 5.45], [8.37, 3.61, 1.49], [0.31, 8.19, 6.1], [2.56, 5.71, 7.79], [8.88, 2.71, 4.04], [8.76, 8.25, 1.42], [7.46, 3.64, 8.31], [3.46, 3.52, 4.61], [5.03, 4.42, 9.09], [8.99, 4.12, 4.56], [5.71, 1.2, 7.54], [0.13, 0.23, 3.25], [3.56, 7.47, 1.99], [4.5, 6.75, 4.08], [3.0, 1.2, 9.23], [9.05, 1.18, 2.04], [7.51, 7.9, 8.83], [7.54, 0.15, 9.04], [5.97, 8.88, 4.54], [4.26, 4.11, 7.79], [2.25, 7.14, 4.28], [8.17, 0.39, 4.12], [3.67, 9.02, 4.6], [8.51, 5.83, 0.38], [0.3, 5.52, 2.65], [7.04, 5.77, 0.14], [3.98, 8.89, 7.77], [0.86, 4.93, 3.99], [6.91, 4.2, 6.0], [6.69, 3.95, 3.36], [0.18, 8.12, 2.64], [2.76, 0.5, 8.02], [5.61, 0.97, 4.85], [7.63, 3.37, 7.01], [2.27, 4.23, 3.75], [6.5, 2.01, 4.78], [3.64, 8.91, 2.05], [8.47, 0.52, 7.84], [4.85, 8.87, 9.07], [2.62, 2.53, 0.27], [0.45, 6.88, 3.11], [4.67, 0.66, 6.9], [4.11, 0.5, 0.84], [6.46, 4.74, 8.57], [6.47, 7.04, 0.14], [1.58, 8.84, 5.98], [1.92, 3.47, 8.59], [0.09, 6.92, 5.5], [3.44, 0.33, 3.22], [2.44, 8.32, 5.01], [6.12, 3.46, 4.74], [6.27, 5.31, 6.99], [3.26, 2.24, 5.36], [0.32, 5.22, 8.71], [4.72, 5.27, 6.91], [3.08, 3.2, 1.38], [5.14, 5.47, 3.96], [8.83, 5.01, 1.64], [3.75, 6.34, 7.3], [5.48, 1.33, 0.92], [8.11, 4.8, 5.34], [8.55, 8.56, 6.97], [5.95, 2.14, 1.89], [8.8, 7.32, 0.3], [7.14, 3.04, 2.27], [5.21, 7.51, 0.25], [2.8, 4.35, 7.97], [4.27, 6.74, 0.98], [4.82, 8.03, 4.47], [7.24, 6.47, 6.71], [8.56, 3.19, 0.03], [0.98, 6.43, 4.45], [6.26, 5.24, 3.18], [8.28, 0.23, 1.13], [4.24, 5.34, 0.78], [4.22, 7.58, 7.18], [0.98, 7.45, 8.99], [0.57, 3.89, 8.78], [8.22, 6.15, 5.75], [2.13, 2.02, 6.09], [4.71, 4.08, 4.49], [7.23, 8.62, 4.11], [3.15, 6.65, 3.21], [7.59, 7.64, 7.38], [7.85, 1.7, 4.51], [2.93, 5.19, 2.81], [3.33, 4.63, 1.62]], "H": [[3.32, 1.4, 3.2], [1.16, 8.39, 8.49], [5.22, 7.6, 6.77], [6.62, 5.93, 2.43], [5.12, 3.5, 0.4], [3.49, 2.57, 2.15], [8.47, 2.79, 6.66], [0.75, 1.38, 1.52], [0.76, 6.41, 7.15], [0.62, 2.28, 4.2], [8.06, 1.31, 7.24], [0.21, 0.86, 8.16], [7.47, 7.65, 3.71], [6.32, 1.95, 7.09], [1.97, 3.38, 3.13], [5.24, 2.22, 2.7], [1.35, 2.79, 6.07], [4.45, 5.05, 5.9], [8.67, 2.12, 9.23], [1.65, 7.42, 0.6], [1.07, 0.52, 3.73], [4.51, 3.12, 7.42]]}}, "density": {"method": "It's an input.", "g_per_cm3": 2.34}, "pressure": {"method": "The static pressure at that density, in r²SCAN+rVV10 by our DFT code.", "known_error": "It was within 1.5 GPa of VASP's in 19 films. It depends on the quench, and isn't a prediction of a deposited film's stress.", "gpa": 4.5}, "thermal_conductivity": {"method": "Calculated by the harmonic theory of Allen and Feldman, in r²SCAN+rVV10 without spin, by our plane-wave PAW DFT code. That relaxed the cell's atoms again at its volume, to 0.003 eV/Å, and found its force constants by perturbation theory, at 500 eV and the k-point (¼, ¼, ¼). They were interpolated to 4×4×4 wavevectors. The long-ranged forces of the Born charges are left out in this cell, where the filled and empty levels at that k-point, which may be a defect's, lie within 0.5 eV, and the levels there are smeared by 0.05 eV. A mode's diffusivity sums its couplings to the others by the heat flux, and we gave that sum's delta function a Gaussian's standard deviation of 2.7 meV, which is four spacings of the lower half of the modes. The modes have Bose–Einstein statistics, and the structure is frozen at every temperature. Anharmonicity, the long free paths of sound waves, any electrons' heat and a film's interfaces are left out.", "known_error": "It failed its check, and can read far too low. For 17 films of silicon nitride, silicon and carbon at room temperature, it gave a median 0.7 of the measured value, and 0.4 to 1.0 for eight in ten. It told them apart no better than one constant does. Hydrogenated silicon came out at a third of the measured value, and a bulk diamond-like carbon at under a tenth. Three carbon films read 0.8 to 1.5 at room temperature, and 0.4 to 0.9 at 100 K.", "cautions": ["Some of these results are doubtful; see the notes after them."], "at_300_k_w_per_m_k": 1.45, "along_x_y_and_z_at_300_k_w_per_m_k": [1.37, 1.73, 1.27], "by_temperature_w_per_m_k": {"100 K": 0.378, "150 K": 0.681, "200 K": 0.975, "250 K": 1.24, "300 K": 1.45, "400 K": 1.78, "500 K": 2.0, "600 K": 2.15}, "notes_on_the_results": {"cautions": ["In this cell, halving or doubling the Gaussian changes the value at 100 K by 24%."]}}, "notes_on_the_results": {"remarks": ["1 of the 6 melts ended with crystallites or stacked layers, and is left out."]}, "run_times": ["r²SCAN+rVV10 relaxation, perturbation theory and Allen–Feldman sums in our DFT code (113 atoms): 384 s on 16 vCPUs (AMD EPYC)."]}